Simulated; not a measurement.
{"formula": "EuCdPb", "space_group": "P6_3mc", "property": "dilute substitutional solute", "of": {"solute": "Pd"}, "method": {"name": "r²SCAN supercell, relaxed in a fixed cell and corrected for its strain", "program": "dft", "known_error": "In pure non-magnetic metals, plain r²SCAN missed 22 measured heats of solution by 0.13 eV on average and up to 0.5, 32 changes of volume by 0.6 Å³ and up to 3.8, with transition metals' the worst, and 18 bindings with a vacancy by 0.07 eV and up to 0.2, and all three heats at saturation were 0.3 to 0.7 eV too high; no compound was checked; no magnet was checked in this functional."}, "notes": ["One atom of Pd took the place of one of Cd or Pb or Eu in a ferromagnetic supercell of 48 atoms that repeats every 10.0 Å, and the atoms were relaxed in the fixed cell. Each of three unlike sites was calculated.", "The values leave out spin–orbit coupling.", "The remaining notes are on the crystal's structure and ground state.", "r²SCAN puts Eu's filled 4f levels too high, which narrows the gap of a compound of divalent Eu or closes it, and its volume can be 5% too small.", "r²SCAN can choose the wrong magnetic order in a metal."], "caution": "The crystal's structure or ground state is in some doubt; see the notes after the results.", "structure": {"cell": {"a": 5.025, "c": 7.967}, "sites": [["Eu", "2a", 0, 0, 0], ["Cd", "2b", "1/3", "2/3", 0.2009], ["Pb", "2b", "1/3", "2/3", 0.7917]], "relaxed_in": "r²SCAN", "starting_structure": "a calculated one from the Materials Project"}, "values": {"replaces": "Cd", "heat_of_solution_from_its_element_eV": -0.66, "chemical_potential_of_the_replaced_atom_for_that_heat_from_its_element_eV": -0.29, "heat_of_solution_at_saturation_eV": 0.09, "change_of_volume_Å3_per_solute_atom": -12.1}, "ground_state": {"method": "r²SCAN", "program": "dft", "energy_above_hull_meV_per_atom": 0, "magnetic_order": "ferromagnetic", "kind_of_order_is_decided_in_this_method": false}, "notes_on_the_results": {"notes": ["Its heat of solution on Cd is −0.66 eV, counted from fcc Pd (space group Fm-3m, ferromagnetic in r²SCAN, unlike the real metal; the moments lower that metal by about 10 meV per Pd atom), so dissolving it gives off heat. That is for the growth of the host that favours the solute most, with a chemical potential, counted from the element at 0 K, of −0.29 eV for Cd, in equilibrium with solid EuPb (structure by analogy). The heat would be −0.35 eV on Pb and 0.75 eV on Eu, in the growth that favours each. So those differences needn't be site preferences. The Pd prefers the site of Cd to that of Pb by 0.81 eV where the host is grown poorest in Cd, the site of Cd to that of Pb by 0.23 eV where it is poorest in Pb, and the site of Cd to that of Pb by 0.69 eV where it is poorest in Eu. At saturation the heat on Cd is 0.09 eV, with chemical potentials, counted from the elements at 0 K, of −0.69 eV for Pd and −0.23 eV for Cd, in equilibrium with solid EuPdPb (structure by analogy). That heat depends on how stable solid EuPdPb really is, for which only a predicted structure was used. The higher the heat at saturation, the less dissolves.", "With the Pd on Cd, relaxing moves the nearest atoms: 4 Pb by 0.10 Å inwards on average; 3 Eu by 0.13 Å inwards. The Pd ends 0.08 Å off the site, and as nearest neighbours has 4 Pb at 2.89 to 3.14 Å and 3 Eu at 3.14 Å. By the cell's stress and the host's bulk modulus, each atom of Pd would shrink the crystal by 12.1 Å³, or 42% of a mean atom's volume. The Pd has next to no moment. It changes the crystal's net moment by −0.90 μB.", "On Pb the Pd would change the volume by −10.9 Å³, and has 4 Cd at 2.77 to 4.07 Å and 6 Eu at 3.20 to 3.49 Å. On Eu it would change the volume by −2.6 Å³, ends 1.45 Å off the site, and has 1 Eu at 2.72 Å, 3 Pb at 2.90 Å and 3 Cd at 2.96 Å.", "No site between the atoms was calculated. Each cell was relaxed again after the Pd had been pushed 0.3 Å off its place, so that no symmetry could hold it. That gained no more than 0.02 eV. A lower form may still have been missed. Zero-point motion and the entropy of vibrations are left out.", "The remaining notes are on the crystal's structure and ground state.", "Learned potentials relaxed some other structures of this formula and put them higher, and DFT didn't calculate them, so one may still be lower.", "The magnetic order is undecided, since the lowest states are too close to rank with confidence.", "Spin–orbit coupling takes the ground state's density of states at the Fermi level from 0.13 to 0.20 per eV per atom."]}, "run_times": {"this_property": ["Choice of a supercell: 3 s on 16 vCPUs (AMD EPYC).", "r²SCAN single point, 3 runs (6 atoms, 1,152 k-points, spin-polarised): 56 to 67 s each on 4 vCPUs (Intel Xeon), summing to 3.0 min.", "r²SCAN single point, 9 runs (48 atoms, spin-polarised): from 74 s (18 k-points) to 4.4 min (144 k-points) on 16 vCPUs, summing to 22 min.", "r²SCAN relaxation in a fixed cell, 9 runs (48 atoms, 18 k-points, spin-polarised): from 79 s (4 steps) to 4.6 min (5 steps) on 16 vCPUs, summing to 24 min.", "Together these used 12 vCPU-hours.", "Its runs, timed or not, include those on the perfect crystal, but not any shared ones behind its elements' energies and its competing phases."]}}